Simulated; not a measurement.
{"formula": "SrCoNbO5", "space_group": "C2/c", "property": "lattice thermal conductivity", "of": {"temperature_K": 300}, "method": {"name": "harmonic phonons by finite displacements in r²SCAN+U", "program": "Our DFT code for the forces and phonopy 4.13 for the interpolation, with our own scripts for the force constants and sums", "known_error": "In our tests of r²SCAN, 11 of 136 crystals with a measured structure had an imaginary mode, and in 7 crystals whose lowest mode was at 20i to 73i cm⁻¹, VASP's lay within 9 cm⁻¹ of it."}, "notes": ["Wavevectors q are in the reciprocal axes of the conventional cell. After ≡ comes the shortest equivalent one.", "The remaining notes are on the crystal's structure and ground state.", "In our tests on oxides, the gap in r²SCAN with a U missed measured ones by 0.5 eV on average, and was about as often too wide as too narrow.", "r²SCAN+U can choose the wrong magnetic order, or give one to a crystal that really has none."], "structure": {"cell": {"a": 6.716, "b": 9.373, "c": 7.457, "beta": 112.06}, "sites": [["Sr", "4e", 0, 0.3293, 0.25], ["Co", "4e", 0, 0.6809, 0.25], ["Nb", "4a", 0, 0, 0], ["O", "4e", 0, 0.0634, 0.25], ["O", "8f", 0.0901, 0.1979, 0.5976], ["O", "8f", 0.1915, 0.4457, 0.9189]], "relaxed_in": "r²SCAN+U (U = 2.3 eV on Co)", "starting_structure": "a calculated one from the Alexandria database"}, "values": {"conductivity_W_per_m_K": null}, "ground_state": {"method": "r²SCAN+U", "program": "our DFT code", "energy_above_hull_meV_per_atom": 82, "magnetic_order": "antiferromagnetic"}, "notes_on_the_results": {"notes": ["No conductivity was calculated, since the Boltzmann equation needs every phonon to be real.", "There are imaginary modes at 3 of the 6 wavevectors that were calculated. The lowest calculated mode is 96i cm⁻¹ at the zone-boundary point q = (1, 0, 0) ≡ (0, 1, 0). It has 47% of its kinetic energy on Co, 29% on Nb and 24% on O, and moves the atoms mostly along a. Co moves furthest. So the crystal would distort at 0 K, unless zero-point motion prevents it. Heat can make such a structure stable, which harmonic phonons can't show."]}, "run_times": {"this_property": ["Our DFT code, r²SCAN+U single point, 122 runs (spin-polarised): from 47 s (32 atoms, 64 k-points) to 4.2 min (64 atoms, 32 k-points) on 16 vCPUs (AMD EPYC), summing to 4.1 h.", "Our DFT code, PBEsol+U single point, 2 runs (32 atoms, 24 k-points, spin-polarised): 27 to 33 s each on 4 vCPUs (AMD EPYC).", "Our DFT code, PBEsol+U single point (32 atoms, 90 k-points, spin-polarised): 27 s on 16 vCPUs (AMD EPYC).", "Our DFT code, PBEsol+U search for the lowest filling of the orbitals (32 atoms, 8 k-points, spin-polarised, light settings): 2.0 min on 4 vCPUs (AMD EPYC).", "Our DFT code, PBEsol+U relaxation (32 atoms, 24 k-points, spin-polarised, 6 steps): 23 s on 16 vCPUs (AMD EPYC).", "Our DFT code, PBEsol+U single point with band energies, 3 runs (32 atoms, 90 k-points, spin-polarised): from 27 s (bands at 10 k-points) to 52 s (bands at 71 k-points) on 16 vCPUs (AMD EPYC), summing to 2.0 min.", "Our DFT code, PBEsol+U DFPT permittivity and Born charges with their ground state (32 atoms, 48 k-points, further k-points of its own for the field's response, spin-polarised): 5.0 min on 16 vCPUs (AMD EPYC).", "phonopy, phonon spectrum and thermal properties from given force constants (16 atoms): 5 s on 4 vCPUs (AMD EPYC).", "phonopy, phonon density of states from given force constants (16 atoms): 3 s on 4 vCPUs (AMD EPYC).", "Together these used 68 vCPU-hours."]}}